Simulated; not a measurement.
{"material": "amorphous In₀.₈Ga₀.₂O₁.₅ on InP", "family": "amorphous insulators on silicon, germanium and other cubic channels", "design": {"channel": "InP", "host": "In", "guest": "Ga", "share": 0.2, "nitrogen": 0}, "what": "one cell of amorphous In₀.₈Ga₀.₂O₁.₅", "formula": "Ga9In37O69", "method": "Quenched from the melt with the learned potential PET-MAD, which also gave the vibrations, and relaxed with its cell in r²SCAN (our DFT code). The gap with vibrations is from one snapshot, so its difference from the gap at rest is noisy. A gap is at Γ. It passes over one filled level for every 20 anions, and up to as many empty ones that are spread over fewer than ten atoms. The optical permittivity is from r²SCAN in VASP.", "check_against_measurements": {"summary": "This method failed its check, against internal photoemission from one group on 12 channels and photoemission from seven groups on silicon. Between channels, a change in the insulator's conduction edge over the channel's valence edge was 0.68 eV off (root mean square), where 0.5 was allowed and predicting no change gives 0.70. A change of insulator was 0.69 eV off for electrons, against 0.64, and 0.87 for holes, against 0.92. Without silica, both were about twice as far off as predicting no change. Against internal photoemission, the conduction edges of insulators other than silica lay 0.5 eV too low on silicon, on average, and 0.5 eV too high on germanium. Barriers for holes were 0.7 eV too high on average, and Al₂O₃'s and HfO₂'s on silicon 0.9 to 2.3 eV too high. Nine of the alloy channels weren't compared, SiGe among them. The channel's gap, which the barrier for electrons subtracts, is unchecked, as are the density, the permittivity and the bonds.", "properties": {}}, "caveats": ["By our own rule, a cell is partly crystallised if its cations' strongest Bragg peak is over half a perfect crystal's. Glassy ones have 0.15 to 0.4 of it, and some lie between.", "The hybrid's gaps of these glasses can miss those of real films by about 2 eV either way. Silica's is 9.9 eV against a measured 8.9 (Afanas'ev and Stesmans, 2000)."], "quench_ps": 14.1, "partly_crystallised": false, "density_g_cm3": 6.415, "optical_permittivity_zz": 4.352, "gap_ev": {"r2scan": 1.329, "hse06": 2.301, "dielectric_dependent_pbe0": 2.839, "dielectric_dependent_pbe0_with_vibrations": 2.644}, "cations": {"Ga": {"anions_around": 4.333, "median_bond_angstrom": 1.875}, "In": {"anions_around": 5.486, "median_bond_angstrom": 2.166}}, "largest_force_left_ev_angstrom": 0.025, "structure_from_learned_potential": {"lattice_angstrom": [[11.579, 0.0, 0.0], [0.0, 11.579, 0.0], [0.0, 0.0, 11.579]], "sites_fractional": [["O", 0.5748, 0.276, 0.8105], ["Ga", 0.9249, 0.916, 0.665], ["O", 0.5664, 0.696, 0.9139], ["O", 0.1031, 0.1486, 0.4891], ["In", 0.3117, 0.8829, 0.9237], ["O", 0.1858, 0.1205, 0.8462], ["In", 0.071, 0.4269, 0.205], ["In", 0.7896, 0.2461, 0.3309], ["In", 0.1511, 0.8806, 0.4235], ["O", 0.1234, 0.3158, 0.0556], ["O", 0.8027, 0.9215, 0.5613], ["In", 0.5666, 0.8528, 0.0187], ["O", 0.1152, 0.6719, 0.7284], ["In", 0.5634, 0.9729, 0.3477], ["O", 0.0951, 0.5936, 0.2695], ["In", 0.9471, 0.2785, 0.0257], ["In", 0.2653, 0.6078, 0.8147], ["In", 0.3524, 0.9064, 0.2141], ["O", 0.986, 0.6178, 0.46], ["In", 0.602, 0.6929, 0.2642], ["O", 0.9051, 0.7922, 0.7589], ["O", 0.6655, 0.5137, 0.7587], ["O", 0.611, 0.1794, 0.0242], ["O", 0.8219, 0.359, 0.8749], ["O", 0.7279, 0.9369, 0.0018], ["In", 0.1383, 0.128, 0.6631], ["O", 0.3299, 0.5149, 0.4186], ["O", 0.8815, 0.1417, 0.9279], ["In", 0.8115, 0.5784, 0.0896], ["O", 0.832, 0.2343, 0.158], ["O", 0.934, 0.5024, 0.7017], ["In", 0.2648, 0.4082, 0.9796], ["O", 0.7615, 0.2498, 0.6121], ["O", 0.2477, 0.9867, 0.587], ["O", 0.8738, 0.6159, 0.9193], ["O", 0.8265, 0.1075, 0.4419], ["O", 0.5326, 0.7486, 0.6034], ["In", 0.9585, 0.6725, 0.6307], ["In", 0.2216, 0.155, 0.0524], ["O", 0.9308, 0.3742, 0.369], ["O", 0.0518, 0.0971, 0.072], ["In", 0.3336, 0.3958, 0.5782], ["In", 0.1612, 0.5832, 0.4406], ["O", 0.4287, 0.1097, 0.7254], ["Ga", 0.5624, 0.4276, 0.3982], ["Ga", 0.9586, 0.6823, 0.2868], ["In", 0.0453, 0.3117, 0.4852], ["O", 0.0455, 0.8538, 0.5752], ["O", 0.3519, 0.2501, 0.9566], ["O", 0.6911, 0.7411, 0.1155], ["O", 0.4664, 0.7987, 0.3391], ["Ga", 0.5174, 0.5835, 0.0181], ["O", 0.2594, 0.2774, 0.6919], ["O", 0.6967, 0.8438, 0.3648], ["In", 0.655, 0.3403, 0.9538], ["Ga", 0.7235, 0.0874, 0.5729], ["O", 0.2493, 0.9774, 0.0724], ["O", 0.1429, 0.0111, 0.3028], ["O", 0.9279, 0.7166, 0.131], ["O", 0.5733, 0.5875, 0.4076], ["Ga", 0.8312, 0.8409, 0.0861], ["Ga", 0.8192, 0.5132, 0.8137], ["O", 0.3776, 0.558, 0.6668], ["In", 0.2071, 0.8285, 0.6756], ["In", 0.5758, 0.0905, 0.8335], ["O", 0.5802, 0.0418, 0.5168], ["O", 0.3283, 0.208, 0.1966], ["O", 0.9909, 0.8329, 0.3364], ["O", 0.9292, 0.4431, 0.1022], ["In", 0.5062, 0.1756, 0.1779], ["O", 0.3466, 0.2426, 0.4669], ["In", 0.857, 0.2022, 0.7594], ["O", 0.1667, 0.4552, 0.8364], ["In", 0.7583, 0.0858, 0.0967], ["In", 0.235, 0.1526, 0.356], ["O", 0.5118, 0.3891, 0.5451], ["In", 0.4214, 0.6756, 0.4765], ["O", 0.5075, 0.3503, 0.2706], ["O", 0.7104, 0.3814, 0.4174], ["O", 0.8082, 0.6088, 0.2861], ["In", 0.827, 0.5158, 0.4376], ["O", 0.5127, 0.9805, 0.1679], ["In", 0.4045, 0.0861, 0.5483], ["Ga", 0.0731, 0.4213, 0.7171], ["O", 0.1647, 0.3331, 0.3295], ["In", 0.335, 0.3872, 0.2795], ["O", 0.3916, 0.7932, 0.0623], ["In", 0.2762, 0.6623, 0.132], ["O", 0.0128, 0.2774, 0.6792], ["O", 0.9769, 0.0516, 0.7253], ["O", 0.3976, 0.5227, 0.927], ["O", 0.2562, 0.4808, 0.1467], ["In", 0.6905, 0.7784, 0.5352], ["O", 0.3807, 0.0232, 0.3687], ["O", 0.7856, 0.6358, 0.5683], ["In", 0.5182, 0.6455, 0.7512], ["O", 0.1826, 0.6716, 0.9737], ["O", 0.8649, 0.9639, 0.1921], ["O", 0.467, 0.6055, 0.1666], ["O", 0.9757, 0.8782, 0.0016], ["In", 0.0243, 0.731, 0.8978], ["O", 0.7237, 0.064, 0.7358], ["O", 0.6547, 0.1251, 0.2705], ["Ga", 0.3271, 0.1974, 0.8093], ["O", 0.1437, 0.4468, 0.5679], ["O", 0.477, 0.9666, 0.9117], ["In", 0.6346, 0.3619, 0.6651], ["O", 0.349, 0.7683, 0.7805], ["O", 0.2458, 0.7388, 0.4993], ["O", 0.2086, 0.7989, 0.2367], ["In", 0.0705, 0.931, 0.1583], ["O", 0.6519, 0.4916, 0.0409], ["In", 0.0305, 0.0233, 0.9038], ["In", 0.854, 0.9448, 0.3721], ["O", 0.1453, 0.8867, 0.8414]]}, "structure_after_r2scan": {"lattice_angstrom": [[11.451, -0.12, 0.155], [-0.12, 11.705, -0.156], [0.155, -0.156, 11.552]], "sites_fractional": [["O", 0.5728, 0.2716, 0.8102], ["Ga", 0.9233, 0.915, 0.6673], ["O", 0.567, 0.6937, 0.9115], ["O", 0.1041, 0.1521, 0.4905], ["In", 0.3095, 0.8731, 0.9272], ["O", 0.1823, 0.1264, 0.8465], ["In", 0.0682, 0.422, 0.2104], ["In", 0.7906, 0.2439, 0.3347], ["In", 0.1535, 0.8803, 0.4244], ["O", 0.1186, 0.3116, 0.0553], ["O", 0.8043, 0.9231, 0.5612], ["In", 0.5699, 0.8514, 0.0151], ["O", 0.1109, 0.6728, 0.7304], ["In", 0.5689, 0.9686, 0.3459], ["O", 0.1003, 0.5938, 0.2672], ["In", 0.9396, 0.292, 0.0199], ["In", 0.2615, 0.6101, 0.813], ["In", 0.3544, 0.9082, 0.2126], ["O", 0.9879, 0.6161, 0.4615], ["In", 0.5947, 0.6929, 0.2616], ["O", 0.8991, 0.7947, 0.7618], ["O", 0.6624, 0.5089, 0.7585], ["O", 0.6123, 0.1772, 0.0269], ["O", 0.8187, 0.359, 0.8772], ["O", 0.7337, 0.9344, 0.0036], ["In", 0.138, 0.1326, 0.6635], ["O", 0.3318, 0.5142, 0.416], ["O", 0.8832, 0.1451, 0.9306], ["In", 0.8117, 0.5809, 0.0918], ["O", 0.8354, 0.2368, 0.1601], ["O", 0.9272, 0.502, 0.6973], ["In", 0.2579, 0.4058, 0.9713], ["O", 0.762, 0.2456, 0.6129], ["O", 0.2453, 0.9858, 0.5817], ["O", 0.8718, 0.6154, 0.9194], ["O", 0.8304, 0.108, 0.4413], ["O", 0.5345, 0.7461, 0.6068], ["In", 0.9544, 0.6734, 0.633], ["In", 0.2215, 0.1543, 0.0515], ["O", 0.9351, 0.3733, 0.3674], ["O", 0.0535, 0.0899, 0.0761], ["In", 0.3316, 0.3948, 0.5754], ["In", 0.1626, 0.5809, 0.4411], ["O", 0.4261, 0.1045, 0.7247], ["Ga", 0.5641, 0.429, 0.3999], ["Ga", 0.9641, 0.6831, 0.2837], ["In", 0.0432, 0.3106, 0.4858], ["O", 0.0452, 0.8495, 0.5775], ["O", 0.3526, 0.2537, 0.9557], ["O", 0.6921, 0.7389, 0.1151], ["O", 0.465, 0.7984, 0.3435], ["Ga", 0.5142, 0.5832, 0.0143], ["O", 0.2614, 0.283, 0.698], ["O", 0.6999, 0.8416, 0.3626], ["In", 0.6461, 0.3376, 0.957], ["Ga", 0.7255, 0.0844, 0.5738], ["O", 0.2555, 0.9785, 0.0734], ["O", 0.1461, 0.0111, 0.3063], ["O", 0.9325, 0.7205, 0.1304], ["O", 0.5744, 0.5879, 0.4038], ["Ga", 0.832, 0.8409, 0.0894], ["Ga", 0.8142, 0.5111, 0.8156], ["O", 0.3738, 0.5595, 0.663], ["In", 0.2076, 0.8299, 0.6752], ["In", 0.5706, 0.0881, 0.8344], ["O", 0.5818, 0.0371, 0.5175], ["O", 0.3302, 0.2096, 0.1946], ["O", 0.9919, 0.8319, 0.3392], ["O", 0.9326, 0.4515, 0.1028], ["In", 0.5079, 0.1698, 0.1859], ["O", 0.3504, 0.2376, 0.4732], ["In", 0.8551, 0.2004, 0.7613], ["O", 0.1535, 0.4624, 0.8411], ["In", 0.7646, 0.0862, 0.0954], ["In", 0.2389, 0.1565, 0.3554], ["O", 0.5126, 0.3958, 0.5483], ["In", 0.4212, 0.6741, 0.4814], ["O", 0.5107, 0.3499, 0.2713], ["O", 0.7117, 0.3812, 0.4215], ["O", 0.8141, 0.6066, 0.2854], ["In", 0.8285, 0.5175, 0.4362], ["O", 0.5218, 0.9752, 0.166], ["In", 0.4053, 0.0835, 0.546], ["Ga", 0.0666, 0.426, 0.7171], ["O", 0.1704, 0.3357, 0.3299], ["In", 0.3398, 0.3967, 0.2657], ["O", 0.3936, 0.7897, 0.0649], ["In", 0.2691, 0.6619, 0.1332], ["O", 0.0107, 0.2793, 0.682], ["O", 0.9764, 0.0519, 0.7258], ["O", 0.3937, 0.523, 0.9205], ["O", 0.2524, 0.4805, 0.139], ["In", 0.692, 0.7788, 0.5314], ["O", 0.3881, 0.0291, 0.361], ["O", 0.7825, 0.6384, 0.5676], ["In", 0.5201, 0.6392, 0.7487], ["O", 0.1848, 0.6867, 0.973], ["O", 0.8658, 0.965, 0.1945], ["O", 0.4603, 0.6006, 0.1653], ["O", 0.9748, 0.8794, 0.0008], ["In", 0.0215, 0.7343, 0.8974], ["O", 0.7232, 0.0634, 0.737], ["O", 0.6563, 0.1247, 0.2741], ["Ga", 0.3285, 0.1988, 0.8077], ["O", 0.1431, 0.4463, 0.5689], ["O", 0.4789, 0.9587, 0.9097], ["In", 0.6339, 0.3568, 0.663], ["O", 0.3477, 0.7682, 0.7771], ["O", 0.2459, 0.7384, 0.4995], ["O", 0.2079, 0.8014, 0.239], ["In", 0.0731, 0.9315, 0.1592], ["O", 0.6482, 0.4931, 0.0376], ["In", 0.0291, 0.0243, 0.9047], ["In", 0.8582, 0.9453, 0.3732], ["O", 0.1462, 0.8912, 0.8403]]}, "run_times": ["r²SCAN and HSE06 on the channel's crystal in our DFT code (8 atoms): 28 s on 16 vCPUs (AMD EPYC).", "melt, quench and vibrations of the glass with PET-MAD, 6 runs (115 atoms): 1,125 to 2,936 s each on 4 vCPUs (AMD EPYC, Intel Xeon).", "r²SCAN relaxation of the glass in our DFT code, 6 runs (115 atoms): 161 to 411 s each on 16 vCPUs (AMD EPYC, Intel Xeon).", "levels of the glass in our DFT code, once with HSE06 and twice with dielectric-dependent PBE0, 6 runs (115 atoms): 314 to 656 s each on 16 vCPUs (AMD EPYC, Intel Xeon).", "melt and quench of the insulator on the channel with PET-MAD, 10 runs (265 atoms): 1,167 to 1,641 s each on 16 vCPUs (AMD EPYC).", "r²SCAN relaxation of the stack in our DFT code, 10 runs (265 atoms): 251 to 533 s each on 16 vCPUs (AMD EPYC, Intel Xeon)."]}